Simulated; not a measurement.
{"formula": "Mg2SiSe4", "space_group": "Pnma", "property": "relaxed structure and formation energy", "method": {"name": "r²SCAN", "program": "dft", "known_error": "On compounds other than oxides and halides in our tests, it missed measured formation enthalpies by 0.06 eV per atom and volumes by 1.6% on average. Its competing phases and elements may have used one too. Put on one zero, their energies agreed within 0.13 meV per atom in nine of ten, but about one magnetic run in fifty ended in another state."}, "notes": ["A learned potential took the relaxation's first steps, and DFT finished it. No distortion of lower symmetry was looked for, except any that an order of spins or orbitals brings, so the crystal may be unstable against one.", "The hull is built from a list of measured and predicted phases of these elements, in the same method. Most of those were relaxed by a learned potential and then loosely by DFT, which in a few left the potential's cell as it was.", "A label such as Mg1 counts that element's sites, in the structure's order.", "The formation energy is relative to hcp Mg, diamond Si and trigonal Se.", "Our list of phases has no other structure of this formula, so none was compared.", "The gap in r²SCAN is typically 20 to 30% too narrow, by our tests."], "structure": {"cell": {"a": 13.405, "b": 7.831, "c": 6.254}, "sites": [["Mg", "4a", 0, 0, 0], ["Mg", "4c", 0.2318, 0.25, 0.4939], ["Si", "4c", 0.4111, 0.25, 0.9045], ["Se", "4c", 0.0677, 0.25, 0.7431], ["Se", "4c", 0.4076, 0.25, 0.2646], ["Se", "8d", 0.1673, 0.5212, 0.2491]], "relaxed_in": "r²SCAN", "before_relaxation": {"source": "a calculated one from the Materials Project", "space_group": "Pnma", "cell": {"a": 13.394, "b": 7.833, "c": 6.256}, "sites": [["Mg", "4a", 0, 0, 0], ["Mg", "4c", 0.2314, 0.25, 0.4959], ["Si", "4c", 0.411, 0.25, 0.9059], ["Se", "4c", 0.0675, 0.25, 0.743], ["Se", "4c", 0.4076, 0.25, 0.2656], ["Se", "8d", 0.1675, 0.5215, 0.2509]]}}, "values": {"formation_energy_eV_per_atom": -1.085, "energy_above_hull_meV_per_atom": 0, "cohesive_energy_eV_per_atom": 3.69, "band_gap_eV": 2.62, "gap_is_direct": true, "least_direct_gap_eV": 2.62, "density_g_per_cm3": 3.97, "volume_Å3_per_atom": 23.45, "magnetic_order": "none", "dimensions_of_bonding": 3, "is_polar": false, "nearest_neighbours_Å": {"Si–Se": 2.25, "Mg–Se": 2.69}, "neighbours": {"Mg1": "6 Se (2 at 2.69 and 4 at 2.74 Å) [MgSe₆ octahedron, angles 84 to 96°]", "Mg2": "6 Se (1 at 2.70, 2 at 2.75 and 3 at 2.76 Å) [MgSe₆ octahedron, angles 81 to 101°]", "Si": "4 Se (1 at 2.25 and 3 at 2.29 Å) [SiSe₄ tetrahedron, angles 103 to 115°]", "Se1": "1 Si at 2.29 Å and 3 Mg (2 at 2.69 and 1 at 2.70 Å)", "Se2": "1 Si at 2.25 Å and 3 Mg (2 at 2.74 and 1 at 2.76 Å)", "Se3": "1 Si at 2.29 Å and 3 Mg (1 at 2.74, 1 at 2.75 and 1 at 2.76 Å)"}, "shortest_distances_of_other_pairs_Å": {"Mg–Si": 3.41, "Mg–Mg": 3.92}, "lowest_mixture_of_other_formulas": [{"formula": "MgSe", "space_group": "P6_3mc", "share_of_atoms": 0.571, "formation_energy_eV_per_atom": -1.473, "structure_is_from": "the Materials Project"}, {"formula": "SiSe2", "space_group": "P2_1/c", "share_of_atoms": 0.429, "formation_energy_eV_per_atom": -0.526, "structure_is_by_analogy": true}], "energy_above_that_mixture_meV_per_atom": -18}, "notes_on_the_results": {"notes": ["Through its 6 Se, Mg1 shares edges with 4 Mg and 2 Si, and corners with 4 Mg (Mg–Se–Mg 122 to 128°) and 2 Si. Through its 6 Se, Mg2 shares edges with 2 Mg and 1 Si, and corners with 8 Mg (Mg–Se–Mg 122 to 132°) and 4 Si. Through its 4 Se, Si shares edges with 3 Mg, and corners with 6 Mg.", "The MgSe in the mixture lies 11 meV per atom below a measured form, which is in space group Fm-3m (COD 9008673).", "The SiSe₂ in the mixture lies 9 meV per atom below a measured form, which is in space group Ibam (COD 2107125).", "The relaxed crystal is itself among the listed phases, one from the Materials Project, and the Materials Project or the COD lists a sample in its space group.", "No moments survive from a start with parallel spins.", "The band gap is direct, at Γ."]}, "run_times": {"relaxation_and_ground_state": ["r²SCAN single point, 2 runs (28 atoms): 36 s (18 k-points, spin-polarised) and 48 s (72 k-points) on 4 vCPUs.", "r²SCAN relaxation (28 atoms, 18 k-points, 4 steps): 42 s on 4 vCPUs (Intel Xeon Platinum 8488C).", "r²SCAN single point with band energies, 2 runs (28 atoms, 18 k-points): 23 s (bands at 4 k-points) and 94 s (bands at 36 k-points) on 4 vCPUs (Intel Xeon 6975P-C).", "Together these used 16 vCPU-minutes."]}}